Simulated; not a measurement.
{"formula": "Ba8La", "space_group": "I4/mmm", "property": "plasma frequency and Fermi velocity", "method": {"name": "r²SCAN", "program": "The DFT code and BoltzTraP2 26.3.1", "known_error": "In our tests on 28 metals, its plasma frequencies missed the measured ones by 13% in the median and were mostly too high, most of all in the magnets Fe and FeSn, at 1.7 and 2.6 times the measured."}, "notes": ["BoltzTraP2 interpolated the bands from 1851 irreducible k-points. The sums over the Fermi surface are at 300 K, without spin–orbit coupling. The plasma frequency is Drude's, unscreened. All electrons are taken to have one mean free path λ, which isn't calculated. Correlations that make electrons heavier are left out.", "These are the figures of the magnetic order that is given, and can change much with that order.", "The remaining notes are on the crystal's structure and ground state.", "r²SCAN can give a metal moments that are too large, or that the real one lacks, and can choose the wrong order."], "structure": {"cell": {"a": 13.661, "c": 6.046}, "sites": [["Ba", "8h", 0.3412, 0.3412, 0], ["Ba", "8i", 0.3252, 0, 0], ["La", "2a", 0, 0, 0]], "relaxed_in": "r²SCAN", "starting_structure": "a calculated one from the Alexandria database"}, "values": {"plasma_frequency_eV": 1.86, "rms_fermi_velocity_1e5_m_per_s": 3.14, "resistivity_times_mean_free_path_1e-16_ohm_m2": 47.3, "lowest_plasma_frequency_eV": 1.83, "highest_plasma_frequency_eV": 1.92, "resistivity_times_mean_free_path_along_best_axis_1e-16_ohm_m2": 43.8, "resistivity_times_mean_free_path_along_worst_axis_1e-16_ohm_m2": 49.2, "spin_polarisation_of_current_percent": 41}, "ground_state": {"method": "r²SCAN", "program": "dft", "energy_above_hull_meV_per_atom": 54, "magnetic_order": "ferromagnetic"}, "notes_on_the_results": {"notes": ["The plasma frequency is 1.83 eV in the ab plane and 1.92 along c, with a root mean square of 1.86.", "The resistivity times λ is 49.2 × 10⁻¹⁶ Ω m² in the ab plane and 43.8 along c, with a harmonic mean of 47.3.", "The mean plasma frequency is 1.56 eV for the majority spin and 1.01 eV for the minority spin, which add in squares. In these sums the two spins have 0.67 and 0.18 states per eV and atom, with root-mean-square velocities of 2.96 and 3.74 × 10⁵ m/s. With one relaxation time, the current's spin polarisation is 41%, in favour of the majority spin.", "The remaining notes are on the crystal's structure and ground state.", "Started from a learned potential's guess instead, DFT relaxes the crystal into another form, with space group Imm2 and 61.86 Å³ per atom, which is 4 meV per atom lower."]}, "run_times": {"this_property": ["r²SCAN single point with band energies, 12 runs (9 atoms, 160 k-points, spin-polarised): from 27 s (bands at 26 k-points) to 2.0 min (bands at 925 k-points) on 16 vCPUs (AMD EPYC), summing to 14 min.", "BoltzTraP2, band interpolation and Boltzmann transport, 6 runs (9 atoms, 22 bands): from 4 s (26 irreducible k-points) to 31 s (1,851 irreducible k-points) on 4 vCPUs (Intel Xeon), summing to 64 s.", "Together these used 3.9 vCPU-hours."]}}